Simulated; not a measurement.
{"formula": "CaNb2O6", "space_group": "Pbcn", "property": "the electronic and static permittivities, Born charges and optical vibrations at Γ", "method": {"name": "the dielectric response, starting from the crystal as relaxed in BLYP", "program": "our DFT code", "run_in": "BLYP", "as_run": ["Our DFT code calculated the response to a field and the vibrations at Γ by perturbation theory in BLYP, for the relaxed crystal."], "by_quantity": ["birefringence: BLYP, of the electrons alone, at long wavelengths; in size", "refractive index: BLYP, of the electrons alone, at long wavelengths"], "in_general": "Perturbation theory gives the electronic permittivity and, except in most magnets, the Born charges. Where it can't take the ground state's functional, another stands in. Harmonic vibrations give the ions' part. Against measurements, r²SCAN's electronic permittivity was typically 5% off (HSE06's 2%), at worst 31% high or 66% low, and the top frequency 3%. Across 120 crystals, r²SCAN's static permittivity was typically 4% off below 20, and 21% above. Our DFT code gives the electrons' response and force constants. A repeat uses VASP. Our own scripts take slopes where runs give only forces or Berry phases, impose symmetry and sum rules, find the modes, and apply Gonze and Lee's formulas."}, "notes": ["Our DFT code calculated the response to a field and the vibrations at Γ by perturbation theory in BLYP, for the relaxed crystal."], "values": {"electronic_permittivity": 4.55, "static_permittivity": 21.8, "refractive_index": 2.133, "birefringence": 0.161, "lowest_optical_vibration_at_Γ_in_cm⁻¹": 53, "highest_vibration_at_Γ_without_the_longitudinal_shift_in_cm⁻¹": 857, "highest_vibration_at_Γ_with_the_longitudinal_shift_in_cm⁻¹": 857}, "structure": {"cell": {"a": 15.189, "b": 6.037, "c": 5.282}, "sites": [["Ca", "4c", 0, 0.2058, 0.25], ["Nb", "8d", 0.1655, 0.3177, 0.7188], ["O", "8d", 0.0871, 0.1142, 0.6082], ["O", "8d", 0.1038, 0.4219, 1.0193], ["O", "8d", 0.2447, 0.3547, 0.3957]], "relaxed_in": "BLYP", "starting_structure": "a measured one from the Crystallography Open Database"}, "notes_on_the_results": {"notes": ["Electronic permittivity ε∞, with the ions held: 4.31 along a, 4.34 along b and 5.00 along c, with a mean of 4.55. Well below the gap and above the vibrations, the mean gives a refractive index of 2.133, and the birefringence is 0.161.", "Born charges in e, as means over directions: Ca +2.99 (principal values +2.55, +2.59 and +3.84), Nb +5.60 (principal values +4.33, +5.69 and +6.79), O1 −2.09 (principal values −3.76, −1.43 and −1.07), O2 −2.54 (principal values −4.24, −2.16 and −1.20), O3 −2.48 (principal values −4.58, −2.10 and −0.75).", "Static permittivity, with the ions free and the cell held: 17.4 along a, 19.4 along b and 28.5 along c, with a mean of 21.8. Of the 17.2 that the ions add to the mean, 5.23 comes from the vibration at 215 cm⁻¹ (kinetic energy 66% O, 18% Nb and 16% Ca), 2.19 from that at 214 cm⁻¹ (50% O and 48% Nb) and 1.52 from that at 132 cm⁻¹ (62% O and 36% Ca). The lowest vibration that adds 0.1 or more is at 108 cm⁻¹ (42% Nb, 31% O and 27% Ca), and adds 0.14. The polar vibrations' mean frequency, weighted by what each adds and taken over inverse squares, is 209 cm⁻¹.", "Optical vibrations at Γ, without the longitudinal shift, run from 53 to 857 cm⁻¹, and number 105. The lowest one's kinetic energy is 65% Nb and 33% O, and the highest one's 85% O and 15% Nb. With the field that a long polar wave brings, the highest frequency in any direction is 857 cm⁻¹."]}, "run_times": {"this_calculation": ["Our DFT code, BLYP DFPT Γ-point phonons, permittivity and Born charges with their ground state (36 atoms, 24 k-points, 96-point k-mesh for the field's response in a reduced basis): 8.7 min on 16 vCPUs (AMD EPYC)."]}}